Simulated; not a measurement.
{"formula": "KP", "space_group": "P2_12_12_1", "property": "dielectric response", "method": {"name": "r²SCAN perturbation theory for the field, and r²SCAN+rVV10 finite displacements for the vibrations, at 0 K", "program": "dft", "known_error": "In our tests against measurements, in r²SCAN, electronic permittivities of main-group and closed-shell compounds were typically 4% too high (65 crystals), and static ones under 20 were 4% off (85, mostly measured at room temperature)."}, "notes": ["In our tests on crystals that have gaps under 1.5 eV and no Pb or Bi, the electronic permittivity was up to 40% off.", "The indices and the reflectance, at normal incidence, hold well below the gap and above the vibrations, and the polarisability is by Clausius and Mossotti's relation. A single permittivity is a mean over directions, and the single index and the reflectance follow from the mean electronic permittivity. The principal indices are listed lowest first, and the birefringence is their spread.", "Tensors have x along a and y in the plane of a and b, and a Born tensor is that of the atom at its site's listed position, with a row for each direction of the field. An element's sites are numbered in the structure's order.", "The listed frequencies are harmonic, at Γ and transverse, with each degenerate set given once. Stability away from Γ wasn't calculated.", "The static permittivity is for a cell that keeps its shape, so it leaves out any part from a piezoelectric strain.", "The remaining notes are on the crystal's structure and ground state.", "The gap in r²SCAN+rVV10 is typically 20 to 30% too narrow, by our tests."], "caution": "Some of these results are doubtful; see the notes after them.", "structure": {"cell": {"a": 6.002, "b": 6.465, "c": 11.217}, "sites": [["K", "4a", 0.0995, 0.1185, 0.4146], ["K", "4a", 0.1697, 0.3409, 0.7782], ["P", "4a", 0.0932, 0.5796, 0.5278], ["P", "4a", 0.1705, 0.186, 0.1032]], "relaxed_in": "r²SCAN+rVV10", "starting_structure": "a measured one from the Crystallography Open Database"}, "values": {"static_permittivity": 9.24, "electronic_permittivity": 5.71, "ionic_permittivity": 3.53, "refractive_index": 2.39, "principal_refractive_indices": [2.151, 2.162, 2.797], "birefringence": 0.647, "reflectance_below_the_gap": 0.168, "electronic_polarisability_Å3_per_formula_unit": 7.93, "static_permittivity_tensor": [[10.9, 0, 0], [0, 9.13, 0], [0, 0, 7.68]], "electronic_permittivity_tensor": [[7.83, 0, 0], [0, 4.67, 0], [0, 0, 4.62]], "born_charges_e": [{"site": "K1", "mean": 1.09, "tensor": [[1.05, -0.01, 0.08], [-0.06, 1.29, -0.15], [-0.06, -0.11, 0.93]]}, {"site": "K2", "mean": 1.12, "tensor": [[1.13, 0.09, 0.05], [-0.03, 0.93, -0.17], [-0.08, -0.15, 1.29]]}, {"site": "P1", "mean": -1.09, "tensor": [[-1.01, 0.07, 0.2], [0.23, -1.35, 0.12], [0.62, 0.14, -0.92]]}, {"site": "P2", "mean": -1.11, "tensor": [[-1.18, 0.16, 0.07], [0.44, -0.87, 0.04], [0.19, 0.07, -1.3]]}], "infrared_active_frequencies_cm-1": [41, 63, 75, 93, 94, 104, 108, 109, 113, 123, 128, 131, 137, 141, 144, 154, 157, 161, 161, 170, 186, 214, 240, 240, 244, 248, 253, 334, 356, 357, 359, 373, 373], "permittivity_that_each_adds": [0.1, 0.75, 0.0, 0.0, 0.0, 0.4, 0.11, 0.26, 0.04, 0.04, 0.0, 0.02, 0.01, 0.08, 0.01, 0.14, 0.08, 0.54, 0.07, 0.37, 0.34, 0.0, 0.03, 0.0, 0.08, 0.0, 0.0, 0.0, 0.0, 0.01, 0.0, 0.01, 0.01], "other_optical_frequencies_cm-1": [49, 70, 95, 101, 110, 136, 143, 190, 212, 258, 335, 357], "highest_polar_longitudinal_frequency_cm-1": 374}, "ground_state": {"method": "r²SCAN+rVV10", "program": "dft", "energy_above_hull_meV_per_atom": 0, "magnetic_order": "none"}, "notes_on_the_results": {"notes": ["The least direct gap is only 1.37 eV in r²SCAN+rVV10, whose gaps are usually too narrow, so the electronic permittivity and the figures that grow with it may be too large. In our tests r²SCAN's ε∞ was 7% above measurement in GaAs, but 29% in Cu₂O, whose band edge has d states.", "Of the 3.53 that the ions add to the mean permittivity, 0.75 comes from the vibration at 63 cm⁻¹ (kinetic energy 81% K and 19% P), 0.54 from that at 161 cm⁻¹ (57% K and 43% P) and 0.40 from that at 104 cm⁻¹ (62% K and 38% P). The lowest vibration that adds 0.1 or more is at 41 cm⁻¹ (54% K and 46% P), and adds 0.10. The polar vibrations' mean frequency, weighted by what each adds and taken over inverse squares, is 95 cm⁻¹.", "The lowest optical vibration's kinetic energy is 54% K and 46% P, and the highest one's 99% P.", "The remaining notes are on the crystal's structure and ground state.", "Only estimates put some other structures of this formula higher, so one may still be lower. They rest partly on stored DFT results in the DFT code's r²SCAN, shifted by a fit to the scale of the DFT code's r²SCAN+rVV10, and partly on a structure that a learned potential relaxed, and DFT didn't."]}, "run_times": {"this_property": ["r²SCAN+rVV10 finite-difference Γ-point phonons with their ground state (16 atoms, 75 k-points): 3.2 min on 16 vCPUs (Intel Xeon).", "r²SCAN DFPT permittivity and Born charges with their ground state (16 atoms, 75 k-points, further k-points of its own for the field's response): 45 s on 16 vCPUs (AMD EPYC).", "Together these used 63 vCPU-minutes."]}}